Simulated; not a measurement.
{"formula": "Na10YbSn12", "space_group": "I-43m", "property": "spin–orbit splittings at the band edges", "method": {"name": "r²SCAN with spin–orbit coupling", "program": "dft", "known_error": "In our tests on 11 semiconductors with no atom heavier than tellurium, r²SCAN's split-off energies were typically 5% under the measured ones (in Carrier and Wei, arXiv:cond-mat/0403409), while its gaps are usually too narrow, and its spin splittings have had only one test against measurement (Sakano et al., arXiv:1205.3005)."}, "notes": ["The bands, and so the gap, were made self-consistent with spin–orbit coupling, with no atom moved.", "Coordinates of k are in the reciprocal axes of the conventional cell.", "The remaining notes are on the crystal's structure and ground state.", "r²SCAN binds trivalent Yb too weakly, by about 0.6 eV for each Yb atom beyond its usual error, and divalent YbCl₂ by 0.4, in our tests against measurement. It also puts Yb's filled 4f levels too high, which narrows the gap of a compound of divalent Yb or closes it.", "The ground state's band edges weren't searched for again with spin–orbit coupling, so its gap with that may be too wide. The ground state's two gaps alone don't show whether spin–orbit coupling has inverted the bands.", "With spin–orbit coupling a gap in r²SCAN is usually too narrow, unless the bands are inverted, so it needn't be nearer the real one than the gap without."], "caution": "Some of these results are doubtful; see the notes after them.", "values": {"r²SCAN_gap_without_the_coupling_eV": 0.55, "r²SCAN_gap_with_the_coupling_eV": 0.28, "valence_top_at": "H", "conduction_bottom_at": "near k = (0.5, 0.5, 0.17)", "valence_spin_splitting_meV": 0, "valence_spin_splitting_coefficient_α_eV_Å": "under 0.05", "conduction_spin_splitting_meV": 0}, "structure": {"cell": {"a": 11.194}, "sites": [["Na", "8c", 0.1941, 0.1941, 0.1941], ["Na", "12d", 0.25, 0.5, 0], ["Yb", "2a", 0, 0, 0], ["Sn", "24g", 0.0907, 0.0907, 0.7219]], "relaxed_in": "r²SCAN", "starting_structure": "a measured one from the Crystallography Open Database"}, "ground_state": {"method": "r²SCAN", "program": "dft", "energy_above_hull_meV_per_atom": 0, "magnetic_order": "none"}, "notes_on_the_results": {"notes": ["In so narrow a gap the coupling may have inverted the bands, which this calculation doesn't check.", "Without the coupling, neither edge is a threefold level that lies clear of the other bands, so no split-off energy is given.", "Spins at the valence edge: the band's two branches lie within 1 meV of each other. Near H they have no splitting that is linear in k, or one with a coefficient under 0.05 eV Å.", "Spins at the conduction edge: the band's two branches lie within 1 meV of each other. The edge lies 0.094 Å⁻¹ from N, where time reversal makes them meet, and 18 meV lower than the band there. That is more than the splitting, so the edge has been moved by something else, and no linear coefficient describes it.", "The remaining notes are on the crystal's structure and ground state.", "At its size, the gap in r²SCAN is typically 20 to 40% too narrow, by our tests, and can be under half the real one."]}, "run_times": {"this_property": ["r²SCAN+SOC single point with band energies (23 atoms, 3×3×3 k-mesh, with a search for the band edges over many further k-points): 1.9 min on 16 vCPUs (Intel Xeon)."]}}